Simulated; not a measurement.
{"formula": "Sr6ZrO8", "space_group": "Fm-3m", "property": "surface energy and band edges", "of": {"face": "(1 0 0)", "terminations": ["O, with Sr4O2 at 0.40 Å beneath it as cut", "Sr2ZrO4, with O at 2.14 Å beneath it as cut"]}, "method": {"name": "r²SCAN on a slab, with HSE06 for the band edges that are marked so", "program": "dft", "known_error": "In our tests on ten faces, ionisation energies were on average 0.4 eV off in HSE06 and 0.8 in r²SCAN, and up to 1.1 and 1.7 too low (MgO), and seven faces' affinities 0.3 and 0.4 eV off on average, and up to 0.9 and 1.2; the surface energy is untested."}, "notes": ["The band edges are the crystal's own, and leave out the face's states in the gap, which either side may hold.", "The cut breaks 11.7 Sr–O (2.54 to 2.57 Å) and 1.9 Zr–O (2.14 Å) bonds per nm², for the two new faces together.", "The slab's two sides differ, so its energy and stress are their means, and any pair of numbers is in the order of the terminations.", "The slab is bare and stoichiometric. A learned potential (PET-OMat) chose its cut and starting positions, from which r²SCAN relaxed it, with its middle held. A reconstruction may have been missed.", "The remaining notes are on the crystal's structure and ground state.", "The gap in r²SCAN is typically 20 to 30% too narrow, by our tests."], "caution": "Some of these results are doubtful; see the notes after them.", "values": {"mean_surface_energy_J_per_m2": 0.66, "ionisation_energy_eV": [4.23, 4.6], "electron_affinity_eV": [-0.1, 0.27], "ionisation_energy_hse06_eV": [4.88, 5.26], "electron_affinity_hse06_eV": [-0.42, -0.04], "filled_surface_states_above_valence_top_eV": 0.41, "empty_surface_states_below_conduction_bottom_eV": 0.88, "mean_tensile_surface_stress_averaged_over_directions_N_per_m": 1.1, "outer_atoms_move_out_from_slab_middle_A": [{"O": -0.24}, {"Sr": 0.11, "Zr": -0.27, "O": -0.09}]}, "structure": {"cell": {"a": 10.145}, "sites": [["Sr", "24d", 0, 0.25, 0.25], ["Zr", "4a", 0, 0, 0], ["O", "8c", 0.25, 0.25, 0.25], ["O", "24e", 0.211, 0, 0]], "relaxed_in": "r²SCAN", "starting_structure": "a calculated one from the Alexandria database", "slab": {"atoms": 60, "thickness_A": 20.3, "surface_cell": {"a": 7.17, "b": 7.17, "gamma": 90.0}}}, "ground_state": {"method": "r²SCAN", "program": "dft", "energy_above_hull_meV_per_atom": 19, "magnetic_order": "none"}, "notes_on_the_results": {"notes": ["The lowest of the face's empty states lies only 0.78 eV under the lower of the two vacuum levels. If it's on that side, it may reach well outside the face."]}, "run_times": {"this_property": ["The learned potential PET-OMat, first guess at the structure, which DFT may not use (15 atoms): 10 s on 4 vCPUs (AMD EPYC).", "The learned potential PET-OMat, screening and relaxations of candidate slabs, 2 runs (at most 128 atoms): 43 s (1 face) and 2.0 min (7 faces) on 16 vCPUs (Intel Xeon).", "r²SCAN single point, 10 runs (cell with vacuum): from 10 s (60 atoms, 9 k-points) to 68 s (120 atoms, 4 k-points) on 16 vCPUs (AMD EPYC), summing to 5.8 min.", "r²SCAN single point, 4 runs: from 8 s (15 atoms, 45 k-points) to 33 s (45 atoms, 9 k-points, cell with vacuum) on 4 vCPUs (AMD EPYC), summing to 91 s.", "r²SCAN relaxation in a fixed cell, 6 runs (cell with vacuum): from 21 s (45 atoms, 9 k-points, 6 steps) to 1.8 min (120 atoms, 4 k-points, 6 steps) on 16 vCPUs (AMD EPYC), summing to 5.5 min.", "r²SCAN single point with band energies, 3 runs (bands at 10 k-points, cell with vacuum): from 24 s (60 atoms, 9 k-points) to 4.7 min (120 atoms, 4 k-points) on 16 vCPUs (AMD EPYC), summing to 7.7 min.", "r²SCAN single point with band energies (15 atoms, 3×3×3 k-mesh, bands at 1 k-point): 6 s on 4 vCPUs (AMD EPYC).", "HSE06 single point with band energies (15 atoms, 3×3×3 k-mesh, bands at 1 k-point): 13 s on 16 vCPUs (AMD EPYC).", "HSE06 single point, 3 runs (cell with vacuum): from 6.1 min (45 atoms, 4 k-points) to 18 min (75 atoms, 2 k-points) on 16 vCPUs (AMD EPYC), summing to 41 min.", "Together these used 17 vCPU-hours.", "These runs were for 3 cuts of its faces together."]}}